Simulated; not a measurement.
{"material": "Au(111) on NiSi₂(111) (fluorite structure)", "family": "metal films on silicides and a germanide", "design": {"metal": "Au(111)", "substrate": "NiSi2(111)"}, "interface": "Au(111) on NiSi₂(111) (fluorite structure)", "metal_structure": "fcc", "model": "A clean film on a clean face, at 0 K. It is strained to a common cell with at least six of its atoms to a layer, and never to a smaller one or a multiple of that, even where the two lattices match, so it usually meets the face at many different sites. The work of adhesion is the work to part them, or twice the metal's surface energy if that is less. The contact angle follows from it by the Young–Dupré equation.", "method": "r²SCAN+rVV10 with PAW at 450 eV, in the DFT code. The learned potential PET-MAD searched for the face's reconstruction and the film's placing, and DFT relaxed the lowest that it found, with the ceramic's lower half held and the film's outer layers rigid. There is no dipole correction. Each material's crystal and surface energy, and an insulator's band edges, were calculated once beforehand, and aren't among this design's timed runs.", "check_against_measurements": {"summary": "No measurement of wetting was found for these crystals, so the values are unchecked. On insulating oxides and halides, the same method's changes were 0.73 J/m² off, against 0.84 for predicting none.", "properties": {}}, "work_of_adhesion_J_per_m2": 2.27, "work_to_part_J_per_m2": 2.27, "work_to_part_before_sides_relax_J_per_m2": 2.46, "work_to_part_by_PET_MAD_J_per_m2": 1.74, "given_back_as_sides_relax_J_per_m2": {"film": 0.14, "ceramic": 0.04}, "contact_angle_degrees": 31, "metal_surface_energy_J_per_m2": 1.22, "ceramic_surface_energy_mean_of_both_faces_J_per_m2": 1.33, "first_layer_above_highest_ceramic_atom_angstrom": 2.06, "first_layer_to_nearest_ceramic_atom": {"Au–Si": {"least_angstrom": 2.35, "mean_angstrom": 2.55, "film_atoms": 12, "film_atoms_near_the_least": 10, "near_means_within_angstrom": 0.35}, "Au–Ni": {"least_angstrom": 2.68, "mean_angstrom": 3.19, "film_atoms": 12, "film_atoms_near_the_least": 6, "near_means_within_angstrom": 0.35}}, "in_the_top_angstrom_of_a_cell_of_the_bare_face": "1 Si and 1 Ni", "area_angstrom2": 87.6, "film_principal_strains": [0.0014, 0.0014], "angle_as_laid_between_film_shortest_in_plane_bond_and_face_shortest_repeat_degrees": 10.9, "k_mesh": [3, 3, 1], "crystals": ["NiSi₂ is indexed in Fm-3m, with a = 5.376 Å, as DFT relaxed it. It started from the Crystallography Open Database's entry 1537763, which PET-MAD relaxed first."], "structure_relaxed_by_PET_MAD": {"cell_angstrom": [[-9.504, 3.292, 0.0], [-7.603, -6.584, 0.0], [0.0, 0.0, 27.989]], "elements": ["Si", "Si", "Si", "Si", "Si", "Si", "Si", "Ni", "Ni", "Ni", "Ni", "Ni", "Ni", "Ni", "Si", "Si", "Si", "Si", "Si", "Si", "Si", "Si", "Si", "Si", "Si", "Si", "Si", "Si", "Ni", "Ni", "Ni", "Ni", "Ni", "Ni", "Ni", "Si", "Si", "Si", "Si", "Si", "Si", "Si", "Si", "Si", "Si", "Si", "Si", "Si", "Si", "Ni", "Ni", "Ni", "Ni", "Ni", "Ni", "Ni", "Si", "Si", "Si", "Si", "Si", "Si", "Si", "Au", "Au", "Au", "Au", "Au", "Au", "Au", "Au", "Au", "Au", "Au", "Au", "Au", "Au", "Au", "Au", "Au", "Au", "Au", "Au", "Au", "Au", "Au", "Au", "Au", "Au", "Au", "Au", "Au", "Au", "Au", "Au", "Au", "Au", "Au", "Au", "Au", "Au", "Au", "Au", "Au", "Au", "Au", "Au", "Au", "Au", "Au", "Au"], "positions_angstrom": [[-9.514, -1.103, 5.5], [-7.613, 2.19, 5.5], [-5.712, -1.102, 5.5], [-11.415, -4.395, 5.5], [-1.911, -1.102, 5.5], [-7.613, -4.395, 5.5], [-13.316, -1.103, 5.5], [-11.411, -2.198, 6.205], [-9.51, 1.094, 6.205], [-7.61, -2.198, 6.205], [-5.709, 1.094, 6.205], [-3.808, -2.198, 6.205], [-9.51, -5.49, 6.205], [-15.213, -2.198, 6.205], [-13.312, -3.295, 6.907], [-11.411, -0.003, 6.907], [-9.51, -3.295, 6.907], [-7.609, -0.003, 6.907], [-5.708, -3.295, 6.907], [-3.808, -0.003, 6.907], [-0.006, -0.003, 6.907], [-11.407, -2.196, 8.491], [-9.506, 1.096, 8.491], [-7.606, -2.196, 8.491], [-5.705, 1.096, 8.491], [-3.804, -2.196, 8.491], [-9.506, -5.489, 8.491], [-15.209, -2.196, 8.491], [-13.306, -3.292, 9.264], [-11.405, -0.0, 9.264], [-9.504, -3.292, 9.264], [-7.603, -0.0, 9.264], [-5.702, -3.292, 9.264], [-3.802, -0.0, 9.264], [0.0, 0.0, 9.264], [-9.503, -1.093, 10.032], [-7.598, 2.19, 10.036], [-5.708, -1.102, 10.036], [-11.401, -4.386, 10.034], [-1.906, -1.1, 10.032], [-7.601, -4.396, 10.028], [-13.306, -1.1, 9.981], [-13.287, -3.307, 11.592], [-11.396, 0.008, 11.587], [-9.474, -3.288, 11.638], [-7.594, -0.002, 11.659], [-5.711, -3.304, 11.592], [-3.812, 0.012, 11.64], [0.002, -0.026, 11.643], [-9.5, -1.08, 12.312], [-7.577, 2.184, 12.321], [-5.709, -1.115, 12.323], [-11.39, -4.347, 12.334], [-1.938, -1.123, 12.33], [-7.564, -4.42, 12.323], [-13.3, -1.106, 12.223], [-11.434, -2.12, 13.113], [-9.523, 1.115, 13.151], [-7.603, -2.225, 13.144], [-5.659, 1.1, 13.156], [-3.835, -2.279, 13.106], [-9.497, -5.494, 13.036], [-15.119, -2.202, 13.117], [-18.926, -2.228, 15.388], [-16.111, -1.663, 15.24], [-13.232, -1.122, 14.888], [-22.689, -5.296, 14.915], [-19.844, -4.916, 15.152], [-17.115, -4.587, 15.414], [-14.429, -3.938, 14.903], [-20.845, -0.118, 15.151], [-17.822, 0.504, 15.393], [-17.836, -7.347, 14.914], [-24.653, -3.342, 15.536], [-21.898, -2.645, 15.398], [-20.525, -1.655, 17.726], [-17.635, -1.152, 17.737], [-14.757, -0.585, 17.576], [-24.246, -5.016, 17.786], [-21.45, -4.454, 17.637], [-18.643, -3.906, 17.732], [-15.748, -3.328, 17.656], [-12.939, -2.755, 17.529], [-19.592, 1.051, 17.636], [-19.577, -6.672, 17.513], [-16.775, -6.132, 17.796], [-23.375, -2.173, 17.792], [-22.092, -1.142, 20.121], [-19.241, -0.593, 20.121], [-16.39, -0.044, 20.121], [-25.894, -4.434, 20.121], [-23.043, -3.885, 20.121], [-20.191, -3.337, 20.121], [-17.34, -2.788, 20.121], [-14.489, -2.239, 20.121], [-11.638, -1.69, 20.121], [-21.142, -6.08, 20.121], [-18.291, -5.531, 20.121], [-15.439, -4.983, 20.121], [-18.924, -2.239, 22.489], [-16.073, -1.69, 22.489], [-13.222, -1.142, 22.489], [-22.726, -5.531, 22.489], [-19.875, -4.983, 22.489], [-17.023, -4.434, 22.489], [-14.172, -3.885, 22.489], [-20.825, -0.044, 22.489], [-17.974, 0.504, 22.489], [-17.974, -7.178, 22.489], [-24.627, -3.337, 22.489], [-21.775, -2.788, 22.489]]}, "structure_relaxed_by_DFT": {"cell_angstrom": [[-9.504, 3.292, 0.0], [-7.603, -6.584, 0.0], [0.0, 0.0, 27.989]], "elements": ["Si", "Si", "Si", "Si", "Si", "Si", "Si", "Ni", "Ni", "Ni", "Ni", "Ni", "Ni", "Ni", "Si", "Si", "Si", "Si", "Si", "Si", "Si", "Si", "Si", "Si", "Si", "Si", "Si", "Si", "Ni", "Ni", "Ni", "Ni", "Ni", "Ni", "Ni", "Si", "Si", "Si", "Si", "Si", "Si", "Si", "Si", "Si", "Si", "Si", "Si", "Si", "Si", "Ni", "Ni", "Ni", "Ni", "Ni", "Ni", "Ni", "Si", "Si", "Si", "Si", "Si", "Si", "Si", "Au", "Au", "Au", "Au", "Au", "Au", "Au", "Au", "Au", "Au", "Au", "Au", "Au", "Au", "Au", "Au", "Au", "Au", "Au", "Au", "Au", "Au", "Au", "Au", "Au", "Au", "Au", "Au", "Au", "Au", "Au", "Au", "Au", "Au", "Au", "Au", "Au", "Au", "Au", "Au", "Au", "Au", "Au", "Au", "Au", "Au", "Au", "Au"], "positions_angstrom": [[-9.514, -1.103, 5.5], [-7.613, 2.19, 5.5], [-5.712, -1.102, 5.5], [-11.415, -4.395, 5.5], [-1.911, -1.102, 5.5], [-7.613, -4.395, 5.5], [-13.316, -1.103, 5.5], [-11.411, -2.198, 6.205], [-9.51, 1.094, 6.205], [-7.61, -2.198, 6.205], [-5.709, 1.094, 6.205], [-3.808, -2.198, 6.205], [-9.51, -5.49, 6.205], [-15.213, -2.198, 6.205], [-13.312, -3.295, 6.907], [-11.411, -0.003, 6.907], [-9.51, -3.295, 6.907], [-7.609, -0.003, 6.907], [-5.708, -3.295, 6.907], [-3.808, -0.003, 6.907], [-0.006, -0.003, 6.907], [-11.407, -2.196, 8.491], [-9.506, 1.096, 8.491], [-7.606, -2.196, 8.491], [-5.705, 1.096, 8.491], [-3.804, -2.196, 8.491], [-9.506, -5.489, 8.491], [-15.209, -2.196, 8.491], [-13.306, -3.292, 9.264], [-11.405, 0.0, 9.264], [-9.504, -3.292, 9.264], [-7.603, 0.0, 9.264], [-5.702, -3.292, 9.264], [-3.802, 0.0, 9.264], [0.0, 0.0, 9.264], [-9.505, -1.093, 10.048], [-7.597, 2.192, 10.051], [-5.706, -1.102, 10.055], [-11.402, -4.384, 10.044], [-1.908, -1.1, 10.043], [-7.598, -4.396, 10.046], [-13.305, -1.099, 10.004], [-13.286, -3.3, 11.59], [-11.404, 0.005, 11.587], [-9.487, -3.284, 11.643], [-7.597, -0.004, 11.663], [-5.704, -3.305, 11.595], [-3.815, -0.0, 11.644], [0.01, -0.021, 11.645], [-9.51, -1.083, 12.329], [-7.576, 2.188, 12.336], [-5.708, -1.12, 12.346], [-11.397, -4.36, 12.329], [-1.927, -1.12, 12.324], [-7.569, -4.412, 12.332], [-13.298, -1.103, 12.252], [-11.431, -2.128, 13.119], [-9.525, 1.095, 13.116], [-7.594, -2.214, 13.117], [-5.68, 1.11, 13.127], [-3.834, -2.266, 13.113], [-9.501, -5.494, 13.016], [-15.12, -2.209, 13.104], [-18.95, -2.222, 15.366], [-16.166, -1.658, 15.195], [-13.26, -1.122, 14.933], [-22.681, -5.321, 14.996], [-19.839, -4.912, 15.163], [-17.115, -4.557, 15.354], [-14.412, -3.914, 14.969], [-20.849, -0.1, 15.175], [-17.854, 0.508, 15.345], [-17.864, -7.324, 14.973], [-24.647, -3.335, 15.456], [-21.875, -2.645, 15.341], [-20.538, -1.658, 17.668], [-17.641, -1.144, 17.669], [-14.768, -0.557, 17.47], [-24.247, -5.003, 17.684], [-21.444, -4.443, 17.57], [-18.641, -3.908, 17.665], [-15.77, -3.312, 17.578], [-12.976, -2.76, 17.455], [-19.602, 1.038, 17.57], [-19.565, -6.68, 17.444], [-16.772, -6.139, 17.687], [-23.394, -2.168, 17.687], [-22.096, -1.144, 19.971], [-19.245, -0.596, 19.971], [-16.394, -0.047, 19.971], [-25.897, -4.436, 19.971], [-23.046, -3.888, 19.971], [-20.195, -3.339, 19.971], [-17.344, -2.79, 19.971], [-14.493, -2.242, 19.971], [-11.642, -1.693, 19.971], [-21.146, -6.083, 19.971], [-18.294, -5.534, 19.971], [-15.443, -4.985, 19.971], [-18.928, -2.242, 22.339], [-16.077, -1.693, 22.339], [-13.226, -1.144, 22.339], [-22.73, -5.534, 22.339], [-19.878, -4.985, 22.339], [-17.027, -4.436, 22.339], [-14.176, -3.888, 22.339], [-20.829, -0.047, 22.339], [-17.978, 0.502, 22.339], [-17.978, -7.18, 22.339], [-24.63, -3.339, 22.339], [-21.779, -2.79, 22.339]]}, "run_times": ["search of a film's placings with PET-MAD (111 atoms): 107 s on 16 vCPUs (AMD EPYC).", "r²SCAN+rVV10 relaxation of a slab, 5 runs (48 to 111 atoms): 47 to 291 s each on 16 vCPUs (AMD EPYC, Intel Xeon)."]}